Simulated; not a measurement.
{"formula": "Hf2ON2", "space_group": "P1", "property": "electric field gradients and quadrupole couplings", "method": {"name": "r²SCAN", "program": "dft", "known_error": "In our tests on 74 crystals, 83 quadrupole couplings of various elements lay typically 10% from the measured ones, and within 25% four times in five, though small ones can be far off."}, "notes": ["The gradients are for atoms at rest. Vzz is the tensor's principal value of largest size. A coupling is the size of eQVzz/h, for the isotope's tabulated quadrupole moment Q (Stone, IAEA, INDC(NDS)-0833, 2021). A site's number counts its element's sites in the structure's order.", "Spin–orbit coupling is left out, which can move the gradients at and beside Hf. In our tests it moved some heavy elements' by next to nothing, and Bi's in Bi₂Se₃ by over half.", "The remaining notes are on the crystal's structure and ground state.", "The gap in r²SCAN is typically 20 to 30% too narrow, by our tests."], "caution": "Some of these results are doubtful; see the notes after them.", "structure": {"cell": {"a": 8.69, "b": 8.697, "c": 8.712, "alpha": 109.47, "beta": 109.54, "gamma": 109.3}, "sites": [["Hf", "1a", 0, 0, 0], ["Hf", "1a", 0.0053, 0.5154, 0.4898], ["Hf", "1a", 0.0399, 0.7629, 0.2881], ["Hf", "1a", 0.2229, 0.968, 0.7476], ["Hf", "1a", 0.2573, 0.2168, 0.4667], ["Hf", "1a", 0.2637, 0.7302, 0.9616], ["Hf", "1a", 0.2888, 0.5428, 0.2419], ["Hf", "1a", 0.4771, 0.2588, 0.2201], ["Hf", "1a", 0.5122, 0.5205, 0.0138], ["Hf", "1a", 0.5198, 0.0278, 0.51], ["Hf", "1a", 0.5481, 0.7709, 0.7932], ["Hf", "1a", 0.7218, 0.4798, 0.7546], ["Hf", "1a", 0.7545, 0.7901, 0.5286], ["Hf", "1a", 0.7645, 0.3011, 0.0397], ["Hf", "1a", 0.7881, 0.0433, 0.2468], ["Hf", "1a", 0.9693, 0.2594, 0.718], ["O", "1a", 0.0232, 0.0614, 0.778], ["O", "1a", 0.0604, 0.2917, 0.5203], ["O", "1a", 0.2311, 0.2858, 0.238], ["O", "1a", 0.273, 0.7848, 0.2308], ["O", "1a", 0.4578, 0.4745, 0.7278], ["O", "1a", 0.472, 0.2397, 0.9532], ["O", "1a", 0.4908, 0.7723, 0.5317], ["O", "1a", 0.9712, 0.519, 0.7354], ["N", "1a", 0.0011, 0.9732, 0.2316], ["N", "1a", 0.0453, 0.5012, 0.2637], ["N", "1a", 0.2315, 0.4648, 0.9662], ["N", "1a", 0.2481, 0.9789, 0.0152], ["N", "1a", 0.2789, 0.7462, 0.7251], ["N", "1a", 0.2858, 0.0264, 0.5519], ["N", "1a", 0.5143, 0.252, 0.4678], ["N", "1a", 0.5418, 0.7829, 0.0446], ["N", "1a", 0.5498, 0.5427, 0.2739], ["N", "1a", 0.7357, 0.2738, 0.2744], ["N", "1a", 0.7386, 0.9996, 0.4579], ["N", "1a", 0.7506, 0.2414, 0.7737], ["N", "1a", 0.7674, 0.0448, 0.9832], ["N", "1a", 0.7775, 0.5592, 0.0344], ["N", "1a", 0.7797, 0.7372, 0.7596], ["N", "1a", 0.9633, 0.7416, 0.492]], "relaxed_in": "r²SCAN", "starting_structure": "a calculated one from the Materials Project"}, "values": {"sites": {"Hf1": {"Vzz_1e21_V_per_m2": 32.1, "asymmetry": 0.33, "isotope": "177Hf", "quadrupole_coupling_size_MHz": 2614, "highest_NQR_line_MHz": 554}, "Hf2": {"Vzz_1e21_V_per_m2": 27.8, "asymmetry": 0.62, "isotope": "177Hf", "quadrupole_coupling_size_MHz": 2265, "highest_NQR_line_MHz": 466}, "Hf3": {"Vzz_1e21_V_per_m2": 24.2, "asymmetry": 0.73, "isotope": "177Hf", "quadrupole_coupling_size_MHz": 1974, "highest_NQR_line_MHz": 399}, "Hf4": {"Vzz_1e21_V_per_m2": -23.1, "asymmetry": 0.86, "isotope": "177Hf", "quadrupole_coupling_size_MHz": 1885, "highest_NQR_line_MHz": 372}, "Hf5": {"Vzz_1e21_V_per_m2": -25.6, "asymmetry": 0.64, "isotope": "177Hf", "quadrupole_coupling_size_MHz": 2089, "highest_NQR_line_MHz": 428}, "Hf6": {"Vzz_1e21_V_per_m2": -25.4, "asymmetry": 0.57, "isotope": "177Hf", "quadrupole_coupling_size_MHz": 2067, "highest_NQR_line_MHz": 428}, "Hf7": {"Vzz_1e21_V_per_m2": -27.8, "asymmetry": 0.29, "isotope": "177Hf", "quadrupole_coupling_size_MHz": 2269, "highest_NQR_line_MHz": 482}, "Hf8": {"Vzz_1e21_V_per_m2": -11.4, "asymmetry": 0.46, "isotope": "177Hf", "quadrupole_coupling_size_MHz": 932, "highest_NQR_line_MHz": 195}, "Hf9": {"Vzz_1e21_V_per_m2": 31.6, "asymmetry": 0.36, "isotope": "177Hf", "quadrupole_coupling_size_MHz": 2571, "highest_NQR_line_MHz": 544}, "Hf10": {"Vzz_1e21_V_per_m2": 29.7, "asymmetry": 0.52, "isotope": "177Hf", "quadrupole_coupling_size_MHz": 2423, "highest_NQR_line_MHz": 505}, "Hf11": {"Vzz_1e21_V_per_m2": -25.7, "asymmetry": 0.7, "isotope": "177Hf", "quadrupole_coupling_size_MHz": 2091, "highest_NQR_line_MHz": 425}, "Hf12": {"Vzz_1e21_V_per_m2": -22.3, "asymmetry": 0.87, "isotope": "177Hf", "quadrupole_coupling_size_MHz": 1815, "highest_NQR_line_MHz": 357}, "Hf13": {"Vzz_1e21_V_per_m2": -10.5, "asymmetry": 0.05, "isotope": "177Hf", "quadrupole_coupling_size_MHz": 855, "highest_NQR_line_MHz": 183}, "Hf14": {"Vzz_1e21_V_per_m2": 24.3, "asymmetry": 0.79, "isotope": "177Hf", "quadrupole_coupling_size_MHz": 1983, "highest_NQR_line_MHz": 396}, "Hf15": {"Vzz_1e21_V_per_m2": -15.2, "asymmetry": 0.74, "isotope": "177Hf", "quadrupole_coupling_size_MHz": 1237, "highest_NQR_line_MHz": 250}, "Hf16": {"Vzz_1e21_V_per_m2": -27.9, "asymmetry": 0.2, "isotope": "177Hf", "quadrupole_coupling_size_MHz": 2275, "highest_NQR_line_MHz": 485}, "O1": {"Vzz_1e21_V_per_m2": 1.92, "asymmetry": 0.89, "isotope": "17O", "quadrupole_coupling_size_MHz": 1.19, "highest_NQR_line_MHz": 0.319}, "O2": {"Vzz_1e21_V_per_m2": -1.85, "asymmetry": 0.83, "isotope": "17O", "quadrupole_coupling_size_MHz": 1.14, "highest_NQR_line_MHz": 0.311}, "O3": {"Vzz_1e21_V_per_m2": -2.3, "asymmetry": 0.98, "isotope": "17O", "quadrupole_coupling_size_MHz": 1.43, "highest_NQR_line_MHz": 0.379}, "O4": {"Vzz_1e21_V_per_m2": 2.15, "asymmetry": 0.81, "isotope": "17O", "quadrupole_coupling_size_MHz": 1.33, "highest_NQR_line_MHz": 0.363}, "O5": {"Vzz_1e21_V_per_m2": 2.06, "asymmetry": 0.65, "isotope": "17O", "quadrupole_coupling_size_MHz": 1.28, "highest_NQR_line_MHz": 0.357}, "O6": {"Vzz_1e21_V_per_m2": 2.08, "asymmetry": 0.85, "isotope": "17O", "quadrupole_coupling_size_MHz": 1.29, "highest_NQR_line_MHz": 0.349}, "O7": {"Vzz_1e21_V_per_m2": -2.18, "asymmetry": 0.88, "isotope": "17O", "quadrupole_coupling_size_MHz": 1.35, "highest_NQR_line_MHz": 0.364}, "O8": {"Vzz_1e21_V_per_m2": -1.98, "asymmetry": 0.65, "isotope": "17O", "quadrupole_coupling_size_MHz": 1.23, "highest_NQR_line_MHz": 0.344}, "N1": {"Vzz_1e21_V_per_m2": 1.6, "asymmetry": 0.66, "Vzz_axis": "at 61° to its shortest bond (to Hf)", "isotope": "14N", "quadrupole_coupling_size_MHz": 0.789, "highest_NQR_line_MHz": 0.722}, "N2": {"Vzz_1e21_V_per_m2": -1.23, "asymmetry": 0.67, "Vzz_axis": "at 31° to its shortest bond (to Hf)", "isotope": "14N", "quadrupole_coupling_size_MHz": 0.608, "highest_NQR_line_MHz": 0.557}, "N3": {"Vzz_1e21_V_per_m2": -1.28, "asymmetry": 0.8, "Vzz_axis": "at 53° to its shortest bond (to Hf)", "isotope": "14N", "quadrupole_coupling_size_MHz": 0.63, "highest_NQR_line_MHz": 0.599}, "N4": {"Vzz_1e21_V_per_m2": 1.34, "asymmetry": 0.73, "Vzz_axis": "at 81° to its shortest bond (to Hf)", "isotope": "14N", "quadrupole_coupling_size_MHz": 0.66, "highest_NQR_line_MHz": 0.615}, "N5": {"Vzz_1e21_V_per_m2": 1.26, "asymmetry": 0.93, "Vzz_axis": "at 35° to its shortest bond (to Hf)", "isotope": "14N", "quadrupole_coupling_size_MHz": 0.621, "highest_NQR_line_MHz": 0.61}, "N6": {"Vzz_1e21_V_per_m2": -1.34, "asymmetry": 0.64, "Vzz_axis": "at 51° to its shortest bond (to Hf)", "isotope": "14N", "quadrupole_coupling_size_MHz": 0.665, "highest_NQR_line_MHz": 0.604}, "N7": {"Vzz_1e21_V_per_m2": 1.66, "asymmetry": 0.25, "Vzz_axis": "at 67° to its shortest bond (to Hf)", "isotope": "14N", "quadrupole_coupling_size_MHz": 0.821, "highest_NQR_line_MHz": 0.668}, "N8": {"Vzz_1e21_V_per_m2": -1.09, "asymmetry": 0.89, "Vzz_axis": "at 46° to its shortest bond (to Hf)", "isotope": "14N", "quadrupole_coupling_size_MHz": 0.54, "highest_NQR_line_MHz": 0.526}, "N9": {"Vzz_1e21_V_per_m2": 1.42, "asymmetry": 0.19, "Vzz_axis": "at 66° to its shortest bond (to Hf)", "isotope": "14N", "quadrupole_coupling_size_MHz": 0.702, "highest_NQR_line_MHz": 0.559}, "N10": {"Vzz_1e21_V_per_m2": 1.17, "asymmetry": 0.57, "Vzz_axis": "at 74° to its shortest bond (to Hf)", "isotope": "14N", "quadrupole_coupling_size_MHz": 0.58, "highest_NQR_line_MHz": 0.517}, "N11": {"Vzz_1e21_V_per_m2": 1.27, "asymmetry": 0.07, "Vzz_axis": "at 29° to its shortest bond (to Hf)", "isotope": "14N", "quadrupole_coupling_size_MHz": 0.629, "highest_NQR_line_MHz": 0.483}, "N12": {"Vzz_1e21_V_per_m2": -1.14, "asymmetry": 0.84, "Vzz_axis": "at 42° to its shortest bond (to Hf)", "isotope": "14N", "quadrupole_coupling_size_MHz": 0.562, "highest_NQR_line_MHz": 0.54}, "N13": {"Vzz_1e21_V_per_m2": -1.28, "asymmetry": 0.87, "Vzz_axis": "at 53° to its shortest bond (to Hf)", "isotope": "14N", "quadrupole_coupling_size_MHz": 0.633, "highest_NQR_line_MHz": 0.612}, "N14": {"Vzz_1e21_V_per_m2": 1.22, "asymmetry": 0.66, "Vzz_axis": "at 30° to its shortest bond (to Hf)", "isotope": "14N", "quadrupole_coupling_size_MHz": 0.603, "highest_NQR_line_MHz": 0.553}, "N15": {"Vzz_1e21_V_per_m2": 1.22, "asymmetry": 0.8, "Vzz_axis": "at 66° to its shortest bond (to Hf)", "isotope": "14N", "quadrupole_coupling_size_MHz": 0.605, "highest_NQR_line_MHz": 0.575}, "N16": {"Vzz_1e21_V_per_m2": 1.4, "asymmetry": 0.26, "Vzz_axis": "at 72° to its shortest bond (to Hf)", "isotope": "14N", "quadrupole_coupling_size_MHz": 0.694, "highest_NQR_line_MHz": 0.567}}}, "ground_state": {"method": "r²SCAN", "program": "dft", "energy_above_hull_meV_per_atom": 0, "magnetic_order": "none"}, "notes_on_the_results": {"notes": ["By Löwdin's projections, N1's p orbital along the axis of Vzz holds 1.41 electrons, and the two across it 1.45 each on average; N7's p orbital along the axis of Vzz holds 1.41 electrons, and the two across it 1.45 each on average; N9's p orbital along the axis of Vzz holds 1.42 electrons, and the two across it 1.45 each on average. These counts move charge from anions to cations, so they compare only between sites with like neighbours, and to about 0.03 electron. In our tests an imbalance of under 0.2 electron followed the gradient poorly.", "Where the asymmetry is near 1, Vzz's sign and axis say little."]}, "run_times": {"this_property": ["r²SCAN single point with electric field gradients (40 atoms, 96 k-points): 69 s on 16 vCPUs (AMD EPYC).", "r²SCAN single point (40 atoms, 96 k-points): 2.4 min on 16 vCPUs (AMD EPYC).", "Together these used 57 vCPU-minutes."]}}